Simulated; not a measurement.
{"formula": "Na2Co2MnO6", "space_group": "C2/m", "property": "magnetic ground state among collinear orders", "method": {"name": "r²SCAN+U (U = 2.3 eV on Co and 1.7 eV on Mn)", "program": "dft", "known_error": "On oxides and halides with a U in our tests, it told rightly whether a magnet has a net moment or is an antiferromagnet in 158 of 184, missed measured ordered moments by 0.3 μB on average, and gave an order to 10 of 11 that really have none. Its competing phases and elements may have used any of our builds. Put on one zero, their energies agreed within 0.13 meV per atom in nine of ten, but about one magnetic run in fifty ended in another state."}, "notes": ["The moments are spins alone, and a site's is that within a sphere whose radius is about 0.4 of its atom's shortest bond.", "In our tests on oxides, the gap in r²SCAN with a U missed measured ones by 0.5 eV on average, and was about as often too wide as too narrow."], "caution": "Some of these results are doubtful; see the notes after them.", "structure": {"cell": {"a": 4.909, "b": 8.512, "c": 5.642, "beta": 107.43}, "sites": [["Na", "4g", 0, 0.1692, 0], ["Co", "4h", 0, 0.3341, 0.5], ["Mn", "2c", 0, 0, 0.5], ["O", "4i", 0.2651, 0, 0.314], ["O", "8j", 0.2278, 0.1671, 0.6849]], "relaxed_in": "r²SCAN+U (U = 2.3 eV on Co and 1.7 eV on Mn)", "starting_structure": "a guess, made by putting other elements into another crystal's structure, and relaxing or resizing it with learned potentials"}, "values": {"magnetic_order": "ferromagnetic", "kind_of_order_is_decided_in_this_method": false, "net_moment_μB_per_formula_unit": 3.0, "magnetisation_T": 0.31, "site_moments_μB": {"Mn": 2.66}, "list_of_orders": [{"order": "spins opposed in 2/3 of the Mn–Mn pairs at 4.91 Å, all at 5.64 Å and all at 6.27 Å", "energy_meV_per_magnetic_atom": -0.1}, {"order": "parallel spins", "energy_meV_per_magnetic_atom": 0}, {"order": "spins opposed in 2/3 of the Mn–Mn pairs at 4.91 Å, none at 5.64 Å and none at 6.27 Å", "energy_meV_per_magnetic_atom": 0.0}, {"order": "spins opposed in none of the Mn–Mn pairs at 4.91 Å, all at 5.64 Å and all at 6.27 Å", "energy_meV_per_magnetic_atom": 0.1}]}, "ground_state": {"method": "r²SCAN+U", "program": "dft", "energy_above_hull_meV_per_atom": 0}, "notes_on_the_results": {"notes": ["By their coarse meshes of k-points, the list's energies can be several meV off.", "The lowest orders that were compared lie within 1 meV per magnetic atom of each other, so in this method the crystal would order only below about 10 K, if at all, unless other pairs of spins couple more strongly.", "The magnetic order is undecided, since the lowest states are too close to rank with confidence. One of them has opposed spins and no net moment, and the values are for another.", "No state is clearly lower than this one, of those found from 12 collinear starts. The list's distances and energies, per Mn, are from rougher runs with fewer k-points, on the structure relaxed from parallel spins. With the full k-points, and relaxed only where that promised a gain, the best other state lies 0.1 meV per Mn lower. That is so slight that parallel spins are shown by convention. The gap depends on the order: in r²SCAN+U and on the same k-points, another state, with opposed spins and no net moment, has a gap that is 0.25 eV wider. The list leaves out further states, from +0.4 up.", "A run that starts from free atoms' orbitals, with high parallel spins, ends instead in a metal. That lies 163 meV per atom above the lowest state that a search of the orbitals finds, with both on a starting guess that a learned potential had relaxed and DFT hadn't."]}}